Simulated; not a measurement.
{"layers_of": "CH3C", "formula": "C2H3", "series": "Only the coverage changes.", "face": "D0₂₃-ZrAl₃(110)", "about": "Part of a network of reactions for the thermal atomic layer deposition of ZrAl3 on itself. The slab was cut from the crystal at rev-vdW-DF2's lattice (a = 4.007, c = 17.296 Å), and is 8.6 Å thick, with its lowest 57% of atoms held and Al outermost. In rev-vdW-DF2 it had the lowest surface energy of 26 endings of 5 low-index faces that aren't polar, each in its smallest cell, at chemical potentials midway between those of the film's equilibria with its two neighbouring solids. In rev-vdW-DF2's tests of this slab with Cl, CO and an adatom, a finer k-mesh than the energies' moved an energy of adsorption by up to 0.03 eV (1.9%), a wider cell (where the site was the same) by 0.01 eV (0.7%), and more held layers by 0.05 eV (3.6%), where the percentages are of those energies' mean size. The film is taken to be this form of the crystal, though it may grow in another, or be amorphous.", "method": "Plane-wave PAW DFT in our DFT code. rev-vdW-DF2 made the structures and vibrations, from starts that learned potentials proposed, and r²SCAN+rVV10, optB88-vdW and RPBE are single points on those structures. optB88-vdW is close kin to rev-vdW-DF2, so their agreement shows little. RPBE has no dispersion, so it binds large fragments too weakly, to the slab and to each other. A star marks what is adsorbed. Energies are electronic, with no zero-point energy unless they say so. PET-MAD ran with D3 dispersion. The slab is Al66Zr18, with its lowest 48 atoms held, in a cell of 1.47 nm² by 25 Å, with a dipole correction. Its k-mesh is 2×2 shifted for structures and 3×3 shifted for energies, which are extrapolated from a Gaussian smearing of 0.2 eV. Each energy had a search for lower electronic states. rev-vdW-DF2's also tested for a magnet, and the other methods have spin only where it found one. Each layer is the lowest that was found with every copy whole and touching the slab, and with no atom of the slab over about 1.8 Å from its site. It has to repeat with the cell, so an order that doesn't fit is missed. Copies may not come within bonding distance, of about 1.25 single bonds, except by metal, Si or B atoms, or as bare P. Nothing here tests a layer against breaking up, or against a compound of the film.", "known_errors": ["Against 9 binding energies of H, O and small molecules on Ru, Rh and Ir, derived from measurements, the mean absolute error was 0.33 eV (29% of the mean size) in rev-vdW-DF2, 0.49 (43%) in r²SCAN+rVV10, 0.33 (29%) in optB88-vdW and 0.29 (25%) in RPBE. In rev-vdW-DF2, all of them were too strong. RPBE's error is mostly that of NH₃ and two alkanes, which it binds too weakly or not at all. In rev-vdW-DF2, 7 differences between them of over 0.2 eV (0.61 on average) were 25% off, and 100% had the right sign. So rev-vdW-DF2 missed our pass mark (0.2 eV and 25%, with differences under 50% off and 85% right in sign). Trends between faces are barely tested. No measured case had a halogen, a precursor or a large ligand, or was on Mo or a compound.", "Against the 7 densest layers seen in vacuum on Ru and Rh, the mean absolute error was 0.10 of a layer (17% of the mean size) in rev-vdW-DF2, 0.14 (23%) in r²SCAN+rVV10, 0.10 (17%) in optB88-vdW and 0.08 (14%) in RPBE. Ours end where one more molecule binds by under 30 kT, partly at assumed temperatures, and Cl's and Br's were 56% and 31% too dense in rev-vdW-DF2, though slow sticking may limit the measured ones. Against 2 measured falls of binding with coverage on Ru, the mean absolute error was 0.18 eV (41% of the mean size) in rev-vdW-DF2, 0.15 (34%) in r²SCAN+rVV10, 0.18 (40%) in optB88-vdW and 0.07 (16%) in RPBE. So rev-vdW-DF2 met our pass mark (20% in the layers, and 0.2 eV and 50% in the falls). No measured case was of a large ligand, or on Mo or a compound.", "For 42 random fragments and faces, a search twice as long from another seed differed by 0.010 eV a copy on average over 216 counts (4% of their mean change with coverage), and 0.24 at worst, where no atom of the slab had moved by over 0.8 Å. Where one had, it was 0.037 eV a copy on average over 69 counts (11% of their mean change with coverage), and 0.23 at worst.", "In 54 random cases with no spin in the narrower cells, VASP's r²SCAN+rVV10 gave the changes in a copy's mean energy with coverage within 0.011 eV of this program's on average (2.4% of their mean size), and 0.05 eV at worst."], "search": "At each count the learned potential PET-MAD began 64 to 144 relaxations, of ordered and random arrangements and of changes to the lowest. Another learned potential also ranked the lowest, with short anneals. DFT relaxed up to 4 of each count, and a lower one may exist.", "reaction": "2 CH4(g) → CH3C* + 2.5 H2(g)", "how_to_read": "A further copy's energy is the mean for those added since the row before. Structures have z from the clean slab's highest atom, and leave out H. Distances between copies leave out H. Only the last listed copy vibrates, with everything else still, and it needn't be a typical one.", "clean_face_in_rev-vdW-DF2": {"sides_Å": [[12.13, 0.0], [-0.21, 12.12]], "repeats_of_its_smallest_cell": 3, "work_function_eV": 4.21, "highest_atoms_Å": "Zr 9.42 6.63 -1.50; Zr 5.44 2.59 -1.50; Zr 1.26 10.68 -1.50; Zr 10.65 1.44 -1.50; Zr 6.47 9.53 -1.50; Zr 2.50 5.49 -1.50; Al 0.51 3.47 -1.13; Al 8.45 11.56 -1.13; Al 4.48 7.51 -1.12; Al 7.44 4.61 -1.13; Al 3.46 0.57 -1.13; Al 11.41 8.65 -1.13; Al 4.97 5.06 0.00; Al 1.00 1.02 0.00; Al 8.94 9.10 0.00; Al 6.94 7.06 0.00; Al 2.97 3.02 0.00; Al 10.91 11.10 0.00; Al 12.02 6.06 -0.31; Al 8.05 2.02 -0.31; Al 3.87 10.10 -0.31; Al 10.03 4.04 -0.31; Al 5.85 12.12 -0.31; Al 1.88 8.08 -0.31"}, "layers": [{"copies": 1, "per_nm²": 0.7, "each_further_copy_eV": {"rev-vdW-DF2": 1.97, "r²SCAN+rVV10": 2.14, "optB88-vdW": 1.89, "RPBE": 2.58, "range": "0.69 eV, 32% of their mean size (0.25 eV without RPBE)", "signs": "agree"}, "in_rev-vdW-DF2": {"copies_by_their_bonds": {"C to 2 Al and 1 Zr": 1}, "bonds_to_the_slab_Å": {"C–Al": "1.92", "C–Zr": "2.52"}, "mean_bader_charge_e": -1.79, "work_function_eV": 4.18, "largest_move_of_a_slab_atom_Å": 0.32, "the_last_copy's_wavenumbers_cm-1": "79 125 156 273 288 663 943 980 1018 1343 1423 1437 2886 2928 2953", "structure_Å": "C 4.27 3.75 0.66; C 4.48 3.54 2.18"}}, {"copies": 4, "per_nm²": 2.7, "each_further_copy_eV": {"rev-vdW-DF2": 2.11, "r²SCAN+rVV10": 2.38, "optB88-vdW": 2.02, "RPBE": 2.8, "range": "0.78 eV, 34% of their mean size (0.36 eV without RPBE)", "signs": "agree"}, "mean_of_all_copies_eV": {"rev-vdW-DF2": 2.07, "r²SCAN+rVV10": 2.32, "optB88-vdW": 1.99, "RPBE": 2.74}, "in_rev-vdW-DF2": {"copies_by_their_bonds": {"C to 2 Al and 1 Zr": 4}, "bonds_to_the_slab_Å": {"C–Al": "1.92 to 1.96", "C–Zr": "2.31 to 2.48"}, "to_the_nearest_other_copy_Å": "3.70", "work_function_eV": 4.22, "largest_move_of_a_slab_atom_Å": 0.32, "the_last_copy's_wavenumbers_cm-1": "115 149 173 290 318 626 960 993 1008 1338 1421 1429 2874 2922 2940", "structure_Å": "C 10.36 5.67 0.60; C 9.96 6.09 2.01; C 2.25 9.75 0.60; C 1.82 10.15 2.01; C 11.73 0.48 0.69; C 11.37 0.75 2.15; C 7.46 8.48 0.69; C 7.18 8.82 2.15"}}, {"copies": 6, "per_nm²": 4.1, "each_further_copy_eV": {"rev-vdW-DF2": 2.11, "r²SCAN+rVV10": 2.4, "optB88-vdW": 2.05, "RPBE": 2.8, "range": "0.75 eV, 32% of their mean size (0.35 eV without RPBE)", "signs": "agree"}, "mean_of_all_copies_eV": {"rev-vdW-DF2": 2.09, "r²SCAN+rVV10": 2.35, "optB88-vdW": 2.01, "RPBE": 2.76}, "in_rev-vdW-DF2": {"copies_by_their_bonds": {"C to 2 Al and 1 Zr": 6}, "bonds_to_the_slab_Å": {"C–Al": "1.93 to 1.98", "C–Zr": "2.26 to 2.43"}, "to_the_nearest_other_copy_Å": "3.70 to 3.93", "work_function_eV": 4.15, "largest_move_of_a_slab_atom_Å": 0.27, "the_last_copy's_wavenumbers_cm-1": "134 144 206 285 353 521 973 983 1027 1336 1410 1418 2861 2907 2931", "structure_Å": "C 6.23 1.82 0.61; C 5.91 2.14 2.06; C 9.88 2.40 0.59; C 10.29 2.07 2.02; C 5.50 10.28 0.59; C 5.84 9.88 2.02; C 0.38 11.58 0.70; C 0.73 11.17 2.13; C 8.50 7.51 0.70; C 8.91 7.16 2.13; C 3.28 4.73 0.72; C 2.81 5.18 2.10"}}, {"copies": 8, "per_nm²": 5.4, "each_further_copy_eV": {"rev-vdW-DF2": 2.33, "r²SCAN+rVV10": 2.54, "optB88-vdW": 2.24, "RPBE": 3.18, "range": "0.94 eV, 37% of their mean size (0.30 eV without RPBE)", "signs": "agree"}, "mean_of_all_copies_eV": {"rev-vdW-DF2": 2.15, "r²SCAN+rVV10": 2.4, "optB88-vdW": 2.07, "RPBE": 2.87}, "in_rev-vdW-DF2": {"copies_by_their_bonds": {"C to 2 Al and 1 Zr": 7, "C to 3 Al": 1}, "bonds_to_the_slab_Å": {"C–Al": "1.93 to 2.09", "C–Zr": "2.25 to 2.47"}, "to_the_nearest_other_copy_Å": "3.19 to 3.72", "work_function_eV": 4.03, "largest_move_of_a_slab_atom_Å": 0.39, "the_last_copy_is_bonded": "C to 3 Al", "the_last_copy's_wavenumbers_cm-1": "194 213 308 326 432 486 982 990 1040 1335 1411 1422 2896 2950 2951", "structure_Å": "C 5.83 10.40 0.54; C 6.38 10.41 1.96; C 11.61 12.43 0.77; C 11.54 12.50 2.30; C 9.54 2.55 0.65; C 9.48 2.61 2.17; C 8.80 7.39 0.76; C 9.38 6.99 2.11; C 4.68 3.20 0.76; C 5.09 2.63 2.11; C 2.18 9.78 0.65; C 1.92 10.03 2.13; C 1.62 6.11 0.54; C 1.62 5.56 1.96; C 5.12 6.88 0.54; C 4.57 7.43 1.84"}}, {"copies": 10, "per_nm²": 6.8, "each_further_copy_eV": {"rev-vdW-DF2": 2.53, "r²SCAN+rVV10": 2.68, "optB88-vdW": 2.49, "RPBE": 3.64, "range": "1.15 eV, 41% of their mean size (0.19 eV without RPBE)", "signs": "agree"}, "mean_of_all_copies_eV": {"rev-vdW-DF2": 2.22, "r²SCAN+rVV10": 2.45, "optB88-vdW": 2.15, "RPBE": 3.02}, "in_rev-vdW-DF2": {"copies_by_their_bonds": {"C to 2 Al and 1 Zr": 5, "C to 3 Al and 1 Zr": 4, "C to 3 Al": 1}, "bonds_to_the_slab_Å": {"C–Al": "1.93 to 2.33", "C–Zr": "2.08 to 2.81"}, "to_the_nearest_other_copy_Å": "3.04 to 3.56", "work_function_eV": 3.77, "largest_move_of_a_slab_atom_Å": 0.64, "the_last_copy_is_bonded": "C to 3 Al and 1 Zr", "the_last_copy's_wavenumbers_cm-1": "109 170 178 310 339 504 957 976 994 1346 1402 1423 2849 2896 2972", "structure_Å": "C 6.58 9.38 0.50; C 6.35 9.44 2.00; C -0.09 11.89 0.57; C -0.07 11.76 2.11; C 9.85 2.47 0.64; C 10.16 2.17 2.09; C 8.66 7.19 0.75; C 8.99 6.46 2.05; C 4.67 3.43 0.79; C 5.08 3.23 2.24; C 3.39 11.48 0.24; C 3.17 11.93 1.69; C -0.36 7.77 0.29; C -0.54 8.30 1.71; C 3.29 7.63 0.23; C 3.61 7.27 1.68; C 6.68 12.96 0.36; C 6.97 12.82 1.89; C 1.38 4.63 0.18; C 1.06 4.56 1.70"}}, {"copies": 12, "per_nm²": 8.2, "mean_of_all_copies_eV": {"rev-vdW-DF2": 2.34, "r²SCAN+rVV10": 2.57, "optB88-vdW": 2.27, "RPBE": 3.18}, "in_rev-vdW-DF2": {"copies_by_their_bonds": {"C to 2 Al and 1 Zr": 5, "C to 3 Al and 1 Zr": 4, "C to 1 Al; C to 3 Al and 1 Zr": 1, "C to 3 Al": 1, "C to 1 Zr; C to 3 Al and 1 Zr": 1}, "bonds_to_the_slab_Å": {"C–Al": "1.91 to 2.46", "C–Zr": "2.16 to 2.86"}, "to_the_nearest_other_copy_Å": "2.97 to 3.42", "work_function_eV": 3.55, "largest_move_of_a_slab_atom_Å": 1.55, "the_last_copy_is_bonded": "C to 3 Al and 1 Zr", "the_last_copy's_wavenumbers_cm-1": "101 151 194 295 372 598 946 990 1017 1349 1403 1433 2765 2878 3007", "structure_Å": "C 9.41 2.43 1.07; C 9.19 2.45 2.58; C 11.43 11.98 1.45; C 11.16 11.84 2.95; C 5.04 8.75 0.16; C 5.10 8.45 1.69; C 4.44 0.20 0.28; C 3.98 0.55 1.67; C 7.12 5.71 0.32; C 7.28 5.06 1.69; C 1.98 10.10 0.55; C 2.07 9.94 2.08; C 0.99 2.20 0.39; C 0.57 2.80 1.75; C 10.38 5.75 0.81; C 10.43 5.72 2.34; C 4.18 3.84 0.61; C 4.29 3.87 2.15; C 1.72 6.46 0.65; C 2.02 6.23 2.12; C 10.43 8.74 0.33; C 11.05 8.57 1.73; C 7.56 11.06 0.09; C 7.76 11.18 1.63"}}, {"copies": 13, "per_nm²": 8.8, "mean_of_all_copies_eV": {"rev-vdW-DF2": 2.42, "r²SCAN+rVV10": 2.65, "optB88-vdW": 2.34, "RPBE": 3.27}, "in_rev-vdW-DF2": {"copies_by_their_bonds": {"C to 2 Al and 1 Zr": 6, "C to 3 Al and 1 Zr": 6, "C to 2 Al and 2 Zr": 1}, "bonds_to_the_slab_Å": {"C–Al": "1.91 to 2.08", "C–Zr": "2.16 to 2.80"}, "to_the_nearest_other_copy_Å": "2.94 to 3.49", "work_function_eV": 3.67, "largest_move_of_a_slab_atom_Å": 1.12, "the_last_copy_is_bonded": "C to 3 Al and 1 Zr", "the_last_copy's_wavenumbers_cm-1": "185 238 287 324 388 577 972 996 1013 1356 1416 1422 2871 2904 3016", "structure_Å": "C 12.03 11.56 1.21; C 11.86 11.60 2.72; C 5.51 10.60 0.99; C 5.46 10.74 2.51; C 6.36 1.88 0.67; C 6.36 1.96 2.19; C 7.83 8.65 1.21; C 8.00 8.70 2.72; C 10.89 7.71 0.07; C 11.12 7.96 1.58; C 11.56 2.90 0.25; C 11.59 3.21 1.78; C 5.49 7.16 0.24; C 4.86 7.36 1.64; C 8.48 5.19 0.24; C 8.40 4.79 1.74; C 2.24 9.60 0.99; C 2.24 9.43 2.50; C 2.44 0.96 0.26; C 3.05 0.72 1.66; C 4.06 4.01 0.55; C 4.18 4.14 2.08; C 1.58 6.17 0.61; C 1.48 5.84 2.09; C 9.20 0.36 0.06; C 8.95 0.09 1.57"}}, {"copies": 14, "per_nm²": 9.5, "mean_of_all_copies_eV": {"rev-vdW-DF2": 2.49, "r²SCAN+rVV10": 2.7, "optB88-vdW": 2.41, "RPBE": 3.37}, "in_rev-vdW-DF2": {"copies_by_their_bonds": {"C to 2 Al and 1 Zr": 6, "C to 3 Al and 1 Zr": 4, "C to 1 Al; C to 3 Al and 1 Zr": 2, "C to 2 Al and 2 Zr": 1, "C to 2 Al": 1}, "bonds_to_the_slab_Å": {"C–Al": "1.90 to 2.39", "C–Zr": "2.21 to 2.81"}, "to_the_nearest_other_copy_Å": "3.02 to 3.19", "work_function_eV": 3.72, "moment_of_the_cell_μB": 0.55, "largest_move_of_a_slab_atom_Å": 0.86, "the_last_copy_is_bonded": "C to 2 Al and 1 Zr", "the_last_copy's_wavenumbers_cm-1": "180 237 258 303 342 674 944 977 1015 1337 1425 1443 2901 2974 2996", "structure_Å": "C 1.21 3.36 0.11; C 0.77 3.46 1.58; C 7.55 10.98 0.15; C 7.94 11.47 1.58; C 6.22 1.70 0.61; C 6.20 1.72 2.15; C 7.20 5.68 0.23; C 7.39 4.89 1.54; C 1.59 6.42 0.78; C 1.54 6.44 2.30; C 10.35 8.94 0.24; C 11.11 8.77 1.58; C 2.76 0.67 0.18; C 3.28 0.51 1.61; C 4.13 4.14 0.65; C 4.12 4.26 2.19; C 7.71 8.33 2.13; C 7.83 8.22 3.61; C 2.20 9.85 0.72; C 2.20 9.79 2.25; C 5.04 8.37 0.15; C 4.58 7.89 1.56; C 9.70 2.36 0.68; C 9.72 2.34 2.21; C 10.34 5.76 0.80; C 10.24 5.85 2.32; C -0.59 12.26 0.66; C -0.54 12.15 2.18"}}, {"copies": 15, "per_nm²": 10.2, "mean_of_all_copies_eV": {"rev-vdW-DF2": 2.57, "r²SCAN+rVV10": 2.78, "optB88-vdW": 2.5, "RPBE": 3.49}, "in_rev-vdW-DF2": {"copies_by_their_bonds": {"C to 2 Al and 1 Zr": 6, "C to 3 Al and 1 Zr": 5, "C to 1 Zr; C to 2 Al and 2 Zr; H to 1 Zr": 1, "C to 2 Al and 2 Zr": 1, "C to 2 Al": 1, "C to 1 Al; C to 3 Al and 1 Zr": 1}, "bonds_to_the_slab_Å": {"C–Al": "1.89 to 2.55", "C–Zr": "2.19 to 2.76", "H–Zr": "2.29"}, "to_the_nearest_other_copy_Å": "2.86 to 3.14", "mean_bader_charge_e": -1.88, "work_function_eV": 3.7, "largest_move_of_a_slab_atom_Å": 1.26, "the_last_copy_is_bonded": "C to 3 Al and 1 Zr", "the_last_copy's_wavenumbers_cm-1": "232 261 302 330 415 603 980 1003 1019 1359 1406 1434 2845 3031 3100", "structure_Å": "C 6.31 1.78 0.71; C 6.33 1.66 2.24; C 11.68 0.32 0.49; C 12.11 -0.02 1.91; C 1.23 3.54 0.13; C 0.67 3.56 1.57; C 5.44 10.56 0.78; C 5.53 10.43 2.30; C 1.65 6.40 0.73; C 1.69 6.30 2.25; C 4.27 4.16 0.54; C 4.29 4.18 2.10; C 8.21 8.18 1.97; C 8.22 8.43 3.44; C 11.25 9.44 0.39; C 11.47 8.84 1.78; C 2.59 0.74 0.31; C 3.20 0.73 1.72; C 5.37 7.54 0.14; C 4.72 7.56 1.53; C 2.22 9.73 1.01; C 2.28 9.72 2.54; C 10.37 5.84 0.65; C 10.20 5.85 2.16; C 8.36 10.63 0.10; C 8.37 11.29 1.49; C 9.71 2.39 0.67; C 9.77 2.18 2.18; C 7.45 5.32 0.16; C 7.50 4.66 1.54"}}], "denser_layers": "With 16 copies PET-MAD's relaxations left no such layer: two copies came within bonding distance (32 starts). DFT didn't try that count. So the last row is where the search ended, and a real layer may saturate before or after it.", "whether_the_methods_agree_on_further_copies": {"margin_eV": 0.05, "on_each_member's_sign": {"agree": 5, "disagree": 0}, "on_each_pair's_order": {"agree": 9, "disagree": 0, "too_close_to_tell": 1}}, "doubts": ["Some of these results are doubtful; see the notes after them."], "notes_on_the_results": {"doubts": ["With 12, 13, 14, 15 in the cell, atoms of the slab move by up to 1.6 Å, which the listed structures don't show. So those energies include a lifting of atoms or a rebuilding of the face, which wasn't searched for itself. They can lie several eV a cell above the lowest, so no further copy's energy is listed between such a row and the next."]}, "run_times": ["a search for a fragment's layers with the learned potential PET-MAD (174 atoms): 7,735 s on 16 vCPUs (Intel Xeon).", "anneals by molecular dynamics, and relaxations with a learned potential, and not DFT, 9 runs (89 to 159 atoms): 74 to 136 s each on one shared H100.", "relaxations with a learned potential, and not DFT, 9 runs (89 to 159 atoms): 1 to 4 s each on one shared H100.", "rev-vdW-DF2 relaxation of a slab in our DFT code, 37 runs (84 to 159 atoms): 34 to 658 s each on 16 vCPUs (AMD EPYC, Intel Xeon).", "rev-vdW-DF2 single point on a slab in our DFT code, with a search for lower electronic states, 11 runs (84 to 159 atoms): 63 to 1,013 s each on 16 vCPUs (AMD EPYC, Intel Xeon).", "r²SCAN+rVV10 single point on a slab in our DFT code, with a search for lower electronic states, 9 runs (84 to 159 atoms): 99 to 605 s each on 16 vCPUs (AMD EPYC, Intel Xeon).", "optB88-vdW single point on a slab in our DFT code, with a search for lower electronic states, 9 runs (84 to 159 atoms): 55 to 107 s each on 16 vCPUs (AMD EPYC, Intel Xeon).", "RPBE single point on a slab in our DFT code, with a search for lower electronic states, 9 runs (84 to 159 atoms): 28 to 169 s each on 16 vCPUs (AMD EPYC, Intel Xeon).", "rev-vdW-DF2 force constants of an adsorbate by finite differences in our DFT code, 9 runs (89 to 159 atoms): 421 to 1,498 s each on 16 vCPUs (AMD EPYC, Intel Xeon).", "r²SCAN+rVV10 single point on a slab in our DFT code, with a search for lower electronic states (154 atoms): 1,145 s on 32 vCPUs (Intel Xeon).", "optB88-vdW single point on a slab in our DFT code, with a search for lower electronic states (154 atoms): 124 s on 32 vCPUs (AMD EPYC).", "RPBE single point on a slab in our DFT code, with a search for lower electronic states (154 atoms): 506 s on 32 vCPUs (Intel Xeon)."]}